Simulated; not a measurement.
{"step": "CH2C(O)CHN(CH2)CH2O* → CH2NCHC(CH2)O* + HCHO*", "face": "Cu(111)", "about": "Part of a network of reactions for the thermal atomic layer deposition of Cu on itself. The slab was cut from the crystal at rev-vdW-DF2's lattice (a = 3.608 Å), and is 6.2 Å thick, with its lowest 50% of atoms held. In rev-vdW-DF2's tests of this slab with Cl, CO and an adatom, a finer k-mesh than the energies' moved an energy of adsorption by up to 0.02 eV (1.4%), a wider cell (where the site was the same) by 0.03 eV (2.2%), and more held layers by 0.04 eV (3.0%), where the percentages are of those energies' mean size.", "method": "Plane-wave PAW DFT in our DFT code. rev-vdW-DF2 made the structures and vibrations, from starts that learned potentials proposed, and r²SCAN+rVV10, optB88-vdW and RPBE are single points on those structures. optB88-vdW is close kin to rev-vdW-DF2, so their agreement shows little, and RPBE has no dispersion, so it binds large fragments too weakly. A star marks what is adsorbed. Each fragment is alone in its cell on a clean face, where a film that grows is crowded and rough. Energies are electronic, with no zero-point energy unless they say so. The slab is Cu64, with its lowest 32 atoms held, in a cell of 0.90 nm² by 22.5 Å, with a dipole correction. Its k-mesh is 2×2 shifted for structures and 4×4 shifted for energies, which are extrapolated from a Gaussian smearing of 0.2 eV. Each energy had a search for lower electronic states. rev-vdW-DF2's also tested for a magnet, and the other methods have spin only where it found one. Wavenumbers are with the slab held still, so by the reduced mass the stretch of a bond to one of its atoms is too low, by up to about half where that atom is much the lighter. Reactants and products are each at their lowest found, and apart, from runs that aren't among those timed here. Atoms count as bonded within 1.22 times the sum of their covalent radii plus 0.1 Å, and hollows of different stacking aren't told apart.", "search": "The learned potential PET-MAD began 18 scans and 40 guesses with the bonds half made, and refined the lowest, which it also tried at 24 other places. Another learned potential climbed from 32 copies of the lowest tops. DFT tried 4 of the lowest paths, and a lower one may exist. Moves between sites and conformers are taken to be faster than the step. One calculator jumped between all these structures, which is the likely cause of any warning on its trajectory's energy.", "known_errors": ["Against 15 barriers of small molecules on Ru, Rh, Ir and NiAl, derived from measurements (three are those of functionals that match molecular beams, one of them RPBE), the mean absolute error was 0.41 eV (46% of the mean size) in rev-vdW-DF2, 0.50 (55%) in r²SCAN+rVV10, 0.35 (39%) in optB88-vdW and 0.16 (18%) in RPBE. On average rev-vdW-DF2 put the 7 from the gas 0.56 eV (77%) too low, the 5 splittings on the surface 0.29 eV (31%) too low and the 3 recombinations 0.28 eV (22%) too high. In rev-vdW-DF2, 29 differences between them of over 0.2 eV (0.87 on average) were 58% off, and 86% had the right sign. So rev-vdW-DF2 missed our pass mark (0.2 eV and 25%, with differences under 50% off and 85% right in sign). RPBE met it. Trends between faces are barely tested. No measured case had a halogen, a precursor or a large ligand, or was on Mo or a silicide.", "A random 162 steps were searched again on PET-MAD alone, about three times as hard and from another seed. In rev-vdW-DF2 its top was over 0.1 eV lower (about 14% of a typical barrier) in 24, and that much higher in 11. Only 10 of the lower ones were converged saddles that lead to the products, and those were at most 0.5 eV lower.", "As a test of the program alone, VASP made r²SCAN+rVV10 single points on the same structures for 1099 steps of smaller fragments without spin. Its barriers differed from our DFT code's by a mean 0.004 eV (0.6% of their mean size), and by at most 0.03."], "outcome": "The top is a saddle that was converged on DFT's forces, with a negative curvature along its mode. DFT relaxations from its two sides gave the structures before and after it. Those could stop at 0.05 eV/Å, so either may be a shelf and no true minimum.", "top_above_the_reactants_eV": {"rev-vdW-DF2": 0.93, "r²SCAN+rVV10": 1.06, "optB88-vdW": 0.88, "RPBE": 0.75, "range": "0.31 eV, 34% of their mean size (0.18 eV without RPBE)"}, "reaction_energy_eV": {"rev-vdW-DF2": 0.73, "r²SCAN+rVV10": 0.66, "optB88-vdW": 0.73, "RPBE": 0.62, "range": "0.11 eV, 16% of their mean size (0.07 eV without RPBE)", "signs": "agree"}, "rates": {"about": "By transition-state theory, at kT/h over the highest in free energy of the top and the two sides, with no tunnelling, diffusion or count of equivalent paths. Where two fragments meet, a constant is per site, and is to be multiplied by both coverages. The adsorbate's atoms vibrate harmonically on a rigid slab, with imaginary modes and those under 50 cm⁻¹ raised to that, which understates the entropy of what is loosely bound.", "°C": [200, 300, 400], "forward": {"rev-vdW-DF2_zero_point_change_to_the_top_eV": -0.09, "rev-vdW-DF2_prefactor_over_the_top_at_300_°C_per_s": "3.6e+13", "log10_rate_constant_per_s": {"rev-vdW-DF2": [4.6, 6.2, 7.4], "r²SCAN+rVV10": [3.1, 5.0, 6.4], "optB88-vdW": [5.1, 6.7, 7.8], "RPBE": [6.4, 7.7, 8.7], "range": [3.3, 2.7, 2.3], "range_without_RPBE": [2.0, 1.7, 1.4]}}, "backward": {"rev-vdW-DF2_zero_point_change_to_the_top_eV": 0.05, "rev-vdW-DF2_prefactor_over_the_top_at_300_°C_per_s": "2.7e+12", "log10_rate_constant_per_s": {"rev-vdW-DF2": [9.8, 10.3, 10.6], "r²SCAN+rVV10": [7.7, 8.5, 9.0], "optB88-vdW": [10.3, 10.7, 10.9], "RPBE": [10.5, 10.8, 11.1], "range": [2.8, 2.3, 2.1], "range_without_RPBE": [2.6, 2.2, 1.9]}}}, "in_rev-vdW-DF2": {"apart": {"CH2C(O)CHN(CH2)CH2O*": "C to 1 Cu (×3); O to 1 Cu; O to 2 Cu", "CH2NCHC(CH2)O*": "C to 1 Cu (×3); N to 1 Cu; O to 1 Cu", "HCHO*": "C to 1 Cu; O to 2 Cu"}, "along_the_path": {"before": {"eV_against_the_top_on_the_structures_mesh": -0.12, "parting_N8–C12_Å": 1.55, "bonded": "C to 1 Cu (×3); O to 1 Cu (×2)"}, "top": {"eV_against_the_top_on_the_structures_mesh": 0.0, "parting_N8–C12_Å": 1.95, "bonded": "C to 1 Cu (×3); O to 1 Cu (×2)"}, "after": {"eV_against_the_top_on_the_structures_mesh": -0.08, "parting_N8–C12_Å": 2.6, "bonded": "C to 1 Cu (×3); O to 1 Cu (×2)"}}, "at_the_top": {"bonds_to_the_slab_Å": {"C1–Cu(s)": [2.08], "O5–Cu(s)": [2.0], "C6–Cu(s)": [2.2], "C9–Cu(s)": [2.29], "O15–Cu(s)": [2.06]}, "own_bonds_Å": {"C1–C4": 1.44, "C4–O5": 1.31, "C4–C6": 1.46, "C6–N8": 1.38, "N8–C9": 1.33, "C12–O15": 1.27}, "bader_charge_e": -0.95, "bader_charges_e": {"C1": -0.18, "C4": 0.7, "O5": -1.11, "C6": 0.27, "N8": -1.09, "C9": 0.39, "C12": 0.9, "O15": -1.14}, "work_function_eV": {"clean": 5.02, "with_it": 4.44}, "d_band_centre_of_the_bonded_atoms_when_clean_eV": -2.44, "largest_move_of_a_slab_atom_Å": 0.17, "wavenumbers_cm-1": "157i 50 76 88 140 184 216 232 259 276 293 319 382 401 419 529 571 622 674 684 748 806 851 870 879 989 1062 1116 1188 1208 1232 1290 1322 1357 1374 1425 1448 1492 2798 2918 2985 2995 3019 3108 3110", "structure_Å": "C1 0.00 0.00 2.19; H2 -0.11 1.00 2.63; H3 -0.77 -0.70 2.53; C4 1.31 -0.59 2.16; O5 1.43 -1.89 2.05; C6 2.58 0.13 2.17; H7 3.44 -0.52 2.40; N8 2.80 1.48 2.36; C9 4.04 1.96 2.34; H10 4.89 1.28 2.42; H11 4.17 3.01 2.63; C12 1.63 3.01 2.63; H13 1.58 2.86 3.73; H14 0.76 2.61 2.07; O15 2.22 4.04 2.20; Cu(s) -0.21 0.01 0.13; Cu(s) 1.15 -2.34 0.12; Cu(s) 2.45 -0.05 -0.02; Cu(s) 3.75 2.19 0.08; Cu(s) 2.39 4.38 0.17"}}, "run_times": ["a search for a fragment's poses with the learned potential PET-MAD (79 atoms): 589 s on 16 vCPUs (Intel Xeon).", "a search for a step's saddles with the learned potential PET-MAD (79 atoms): 2,540 s on 16 vCPUs (Intel Xeon).", "rev-vdW-DF2 search for a saddle and its ends in our DFT code, with the learned potential PET-MAD choosing the steps, 2 runs (79 atoms): 374 to 494 s each on 16 vCPUs (AMD EPYC).", "rev-vdW-DF2 relaxation of a slab in our DFT code (64 atoms): 33 s on 16 vCPUs (AMD EPYC).", "rev-vdW-DF2 single point on a slab in our DFT code, with a search for lower electronic states, 3 runs (64 to 79 atoms): 61 to 409 s each on 16 vCPUs (AMD EPYC, Intel Xeon).", "r²SCAN+rVV10 single point on a slab in our DFT code, with a search for lower electronic states, 2 runs (64 to 79 atoms): 156 to 339 s each on 16 vCPUs (AMD EPYC, Intel Xeon).", "optB88-vdW single point on a slab in our DFT code, with a search for lower electronic states, 2 runs (64 to 79 atoms): 51 to 126 s each on 16 vCPUs (AMD EPYC).", "RPBE single point on a slab in our DFT code, with a search for lower electronic states, 2 runs (64 to 79 atoms): 42 to 136 s each on 16 vCPUs (AMD EPYC).", "searches for saddles and their ends with a learned potential, and not DFT (79 atoms): 27 s on one shared H100.", "rev-vdW-DF2 force constants of an adsorbate by finite differences in our DFT code, 3 runs (79 atoms): 434 to 722 s each on 16 vCPUs (AMD EPYC, Intel Xeon)."]}